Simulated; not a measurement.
{"material": "SrTiO₃/BaTiO₃ on BaTiO₃(001)", "family": "junctions of perovskite oxides", "design": {"substrate": "BaTiO3", "face": "001", "first": "SrTiO3", "second": "BaTiO3"}, "junction": "SrTiO₃/BaTiO₃ on BaTiO₃(001)", "structure": "perovskite", "substrate": "BaTiO₃", "face": "(001)", "method": {"program": "dft", "version": "0.2.0 for most permittivities and relaxations of superlattices", "settings": "PAW at 520 eV. Each layer is relaxed in r²SCAN as a strained bulk crystal. Its band edges are those of a dielectric-dependent hybrid, which is PBE0 with its share of exact exchange set once to the inverse of the layer's electronic permittivity in r²SCAN. r²SCAN adds the shifts from a finer k-mesh and from spin–orbit coupling. The potentials at the atoms of an r²SCAN superlattice line up the two layers, whose middles are held while the interfaces relax, and the barriers are the mean of its two interfaces'."}, "check_against_measurements": {"summary": "The barrier for holes was compared with five measured junctions (Schafranek et al., 2011; Treske et al., 2015; Baniecki et al., 2017; Kim et al., 2019; Hoffmann et al., 2026), which are too few for a verdict. Two of the five are photoemission values that their authors think 0.3 and 0.4 eV too small, and two more junctions were left out since laboratories disagree. Its mean error was 0.58 eV in a value, more than the measured values' mean size of 0.34 eV, and 0.43 eV in a change between two junctions, which beats predicting no change (0.73 eV) only through one of the five. Two barriers calculated as 1.1 eV were measured as 0.16 and 0.30 eV, and one calculated as −0.54 eV as 0.15 eV. HSE06, which hadn't been chosen beforehand, did better on the same five, with 0.37 eV in a value and 0.16 eV in a change. The barrier for electrons did worse than predicting no change, with a mean error of 1.2 eV on six junctions, whose values were derived from valence offsets and gaps, or from tunnelling fits that their authors call underestimates (Kim et al., 2017 and 2019; Cho et al., 2021). Alloys and the gaps are unchecked.", "properties": {"barrier for holes": {"bar": "missed, with too few cases, an error in a change of 0.43 eV, against a bar of 0.35 and 0.73 for predicting no change, and an error in a value of 0.58 eV, against a bar of 0.17", "least_change_taken_as_resolved": "0.75 eV"}}, "failed": {"barrier for electrons": "an error in a change of 0.83 eV, against a bar of 0.13 and 0.27 for predicting no change"}}, "warnings": "An alloy is one small ordered cell, the interfaces are undoped, and the atoms don't vibrate. Whether a layer could be grown, or would relax its strain, separate or take another structure, is untested. Each bulk layer keeps a centre of inversion, so a ferroelectric is calculated unpolarised. The superlattice's free planes can polarise. In five junctions with a titanate, barring their moves in the plane changed the r²SCAN line-up by up to 0.05 eV. Relaxed in the DFT code's r²SCAN, eleven alloys' lattice constants lay from 0.1% below to 0.8% above the interpolated ones, so an alloy's strains can be out by that much. Two B cations in equal amounts are in rock-salt order, whose gap may be far from a random alloy's. The layers share an AO plane at one interface and a BO₂ plane at the other, and the barriers are the mean of the two. Those planes leave no charge even where the cations' valences differ, so any electron gas is left out.", "definitions": "The barrier for electrons is the second layer's conduction edge less the first's, and that for holes is the first's valence edge less the second's. Of the four methods, the last is the result, and the only one that the check against measurements speaks of. The substrate only sets the lattice in the plane. Strain is positive under tension, against a lattice that in an alloy is interpolated linearly between calculated ones.", "barriers_from_the_first_layer_into_the_second_eV": {"r²SCAN": {"electrons": -0.084, "holes": 0.036}, "HSE06": {"electrons": -0.138, "holes": 0.056}, "dielectric-dependent hybrid": {"electrons": -0.156, "holes": -0.012}, "that hybrid with spin–orbit coupling": {"electrons": -0.163, "holes": -0.016}}, "calculated_alignment": "between straddling and staggered, as one barrier is under 0.1 eV", "layers": [{"material": "SrTiO₃", "is_an_ordered_model_of_an_alloy": false, "strains_along_the_cell_vectors_in_the_plane_percent": [2.26, 2.26], "principal_strains_in_the_plane_percent": [2.26, 2.26], "strain_along_the_growth_percent": -1.4, "mean_bonds_A": {"Ti–O": 1.977}, "mean_B_O_B_angles_degrees": {"in the plane": 174.3, "across the plane": 171.2}, "electronic_permittivity_r2scan": 5.7, "share_of_exact_exchange": 0.176, "orbitals_of_the_edges_r2scan": {"valence": {"O 2p": 0.998}, "conduction": {"O 2p": 0.008, "Ti 3d": 0.992}}, "gap_eV": {"r²SCAN": 2.221, "HSE06": 3.304, "dielectric-dependent hybrid": 3.371, "that hybrid with spin–orbit coupling": 3.366}, "structure_before_relaxing_A": {"symbols": ["O", "O", "O", "O", "O", "O", "O", "O", "O", "O", "O", "O", "Ti", "Ti", "Ti", "Ti", "Sr", "Sr", "Sr", "Sr"], "cell": [[5.649, 0.0, 0.0], [0.0, 5.649, 0.0], [0.0, 0.0, 7.707819]], "positions": [[1.271025, 1.553475, -0.192698], [4.095525, 1.271025, 0.192698], [1.553475, 4.377975, -0.192698], [4.377975, 4.095525, 0.192698], [0.282446, 0.0, 1.926955], [2.542054, 2.8245, 1.926955], [1.271025, 1.553475, 4.046608], [4.095525, 1.271025, 3.661211], [1.553475, 4.377975, 4.046608], [4.377975, 4.095525, 3.661211], [-0.282446, 0.0, 5.780864], [3.106946, 2.8245, 5.780864], [0.0, 0.0, 0.0], [2.8245, 2.8245, 0.0], [0.0, 0.0, 3.853909], [2.8245, 2.8245, 3.853909], [2.8245, 0.0, 1.926955], [0.0, 2.8245, 1.926955], [2.8245, 0.0, 5.780864], [0.0, 2.8245, 5.780864]]}, "structure_after_relaxing_A": {"symbols": ["O", "O", "O", "O", "O", "O", "O", "O", "O", "O", "O", "O", "Ti", "Ti", "Ti", "Ti", "Sr", "Sr", "Sr", "Sr"], "cell": [[5.649, 0.0, 0.0], [0.0, 5.649, 0.0], [0.0, 0.0, 7.702732]], "positions": [[1.412153, 1.412364, 7.603117], [4.236653, 1.412136, 0.099615], [1.412347, 4.236864, 7.603117], [4.236847, 4.236636, 0.099615], [0.147382, 3.7e-05, 1.925683], [2.677118, 2.824537, 1.925683], [1.412153, 1.412364, 3.950981], [4.236653, 1.412136, 3.751751], [1.412347, 4.236864, 3.950981], [4.236847, 4.236636, 3.751751], [5.501618, -3.7e-05, 5.777049], [2.971882, 2.824463, 5.777049], [-0.0, 0.0, 0.0], [2.8245, 2.8245, 0.0], [0.0, 0.0, 3.851366], [2.8245, 2.8245, 3.851366], [2.820134, -5.2e-05, 1.925683], [0.004366, 2.824448, 1.925683], [2.828866, 5.2e-05, 5.777049], [-0.004366, 2.824552, 5.777049]]}}, {"material": "BaTiO₃", "is_an_ordered_model_of_an_alloy": false, "strains_along_the_cell_vectors_in_the_plane_percent": [0.0, 0.0], "principal_strains_in_the_plane_percent": [0.0, 0.0], "strain_along_the_growth_percent": -0.01, "mean_bonds_A": {"Ti–O": 1.997}, "mean_B_O_B_angles_degrees": {"in the plane": 180.0, "across the plane": 180.0}, "electronic_permittivity_r2scan": 6.04, "share_of_exact_exchange": 0.165, "orbitals_of_the_edges_r2scan": {"valence": {"O 2p": 1.0}, "conduction": {"Ti 3d": 1.0}}, "gap_eV": {"r²SCAN": 2.173, "HSE06": 3.222, "dielectric-dependent hybrid": 3.203, "that hybrid with spin–orbit coupling": 3.187}, "structure_before_relaxing_A": {"symbols": ["O", "O", "O", "O", "O", "O", "O", "O", "O", "O", "O", "O", "Ti", "Ti", "Ti", "Ti", "Ba", "Ba", "Ba", "Ba"], "cell": [[5.649, 0.0, 0.0], [0.0, 5.649, 0.0], [0.0, 0.0, 7.988]], "positions": [[1.271025, 1.553475, -0.199722], [4.095525, 1.271025, 0.199722], [1.553475, 4.377975, -0.199722], [4.377975, 4.095525, 0.199722], [0.282418, 0.0, 1.997], [2.542082, 2.8245, 1.997], [1.271025, 1.553475, 4.193722], [4.095525, 1.271025, 3.794278], [1.553475, 4.377975, 4.193722], [4.377975, 4.095525, 3.794278], [-0.282418, 0.0, 5.991], [3.106918, 2.8245, 5.991], [0.0, 0.0, 0.0], [2.8245, 2.8245, 0.0], [0.0, 0.0, 3.994], [2.8245, 2.8245, 3.994], [2.8245, 0.0, 1.997], [0.0, 2.8245, 1.997], [2.8245, 0.0, 5.991], [0.0, 2.8245, 5.991]]}, "structure_after_relaxing_A": {"symbols": ["O", "O", "O", "O", "O", "O", "O", "O", "O", "O", "O", "O", "Ti", "Ti", "Ti", "Ti", "Ba", "Ba", "Ba", "Ba"], "cell": [[5.649, 0.0, 0.0], [0.0, 5.649, 0.0], [0.0, 0.0, 7.987592]], "positions": [[1.412402, 1.412211, 7.987475], [4.236902, 1.412289, 0.000116], [1.412098, 4.236711, 7.987475], [4.236598, 4.236789, 0.000116], [0.000198, -4.3e-05, 1.996898], [2.824302, 2.824457, 1.996898], [1.412402, 1.412211, 3.993912], [4.236902, 1.412289, 3.99368], [1.412098, 4.236711, 3.993912], [4.236598, 4.236789, 3.99368], [5.648802, 4.3e-05, 5.990694], [2.824698, 2.824543, 5.990694], [0.0, 0.0, -0.0], [2.8245, 2.8245, -0.0], [-0.0, 0.0, 3.993796], [2.8245, 2.8245, 3.993796], [2.824537, -9e-06, 1.996898], [-3.7e-05, 2.824491, 1.996898], [2.824463, 9e-06, 5.990694], [3.7e-05, 2.824509, 5.990694]]}}], "superlattice": {"thicknesses_A": {"BaTiO₃": 22.0, "SrTiO₃": 25.0}, "atoms_held": [1, 3, 6, 8, 11, 14, 17, 20, 23, 26, 29, 31, 34, 36, 39, 42, 45, 48, 51, 53, 56, 59, 63, 66, 70, 73, 76, 79, 82, 85, 89, 92, 95, 98, 102, 105, 108, 111, 115, 118], "structure_before_relaxing_A": {"symbols": ["O", "O", "O", "O", "O", "O", "O", "O", "O", "O", "O", "O", "O", "O", "O", "O", "O", "O", "O", "O", "O", "O", "O", "O", "O", "O", "O", "O", "O", "O", "O", "O", "O", "Ti", "Ti", "Ti", "Ti", "Ti", "Ti", "Ti", "Ti", "Ti", "Ti", "Ti", "Ba", "Ba", "Ba", "Ba", "Ba", "Ba", "Ba", "Ba", "Ba", "Ba", "Ba", "O", "O", "O", "O", "O", "O", "O", "O", "O", "O", "O", "O", "O", "O", "O", "O", "O", "O", "O", "O", "O", "O", "O", "O", "O", "O", "O", "O", "O", "O", "O", "O", "O", "O", "O", "O", "O", "O", "O", "Ti", "Ti", "Ti", "Ti", "Ti", "Ti", "Ti", "Ti", "Ti", "Ti", "Ti", "Ti", "Ti", "Sr", "Sr", "Sr", "Sr", "Sr", "Sr", "Sr", "Sr", "Sr", "Sr", "Sr", "Sr", "Sr"], "cell": [[5.649, 0.0, 0.0], [0.0, 5.649, 0.0], [0.0, 0.0, 46.999757]], "positions": [[1.412402, 1.412211, 46.99964], [1.412402, 1.412211, 7.987475], [1.412402, 1.412211, 15.975067], [4.236902, 1.412289, 7.987708], [4.236902, 1.412289, 15.9753], [1.412098, 4.236711, 46.99964], [1.412098, 4.236711, 7.987475], [1.412098, 4.236711, 15.975067], [4.236598, 4.236789, 7.987708], [4.236598, 4.236789, 15.9753], [0.000198, 5.648957, 1.996898], [0.000198, 5.648957, 9.98449], [0.000198, 5.648957, 17.972082], [2.824302, 2.824457, 1.996898], [2.824302, 2.824457, 9.98449], [2.824302, 2.824457, 17.972082], [1.412402, 1.412211, 3.993912], [1.412402, 1.412211, 11.981504], [1.412402, 1.412211, 19.969096], [4.236902, 1.412289, 3.99368], [4.236902, 1.412289, 11.981272], [4.236902, 1.412289, 19.968864], [1.412098, 4.236711, 3.993912], [1.412098, 4.236711, 11.981504], [1.412098, 4.236711, 19.969096], [4.236598, 4.236789, 3.99368], [4.236598, 4.236789, 11.981272], [4.236598, 4.236789, 19.968864], [5.648802, 4.3e-05, 5.990694], [5.648802, 4.3e-05, 13.978286], [2.824698, 2.824543, 5.990694], [2.824698, 2.824543, 13.978286], [2.824698, 2.824543, 21.965878], [-0.0, -0.0, 0.0], [-0.0, -0.0, 7.987592], [-0.0, -0.0, 15.975184], [2.8245, 2.8245, 7.987592], [2.8245, 2.8245, 15.975184], [-0.0, -0.0, 3.993796], [-0.0, -0.0, 11.981388], [-0.0, -0.0, 19.96898], [2.8245, 2.8245, 3.993796], [2.8245, 2.8245, 11.981388], [2.8245, 2.8245, 19.96898], [2.824537, 5.648991, 1.996898], [2.824537, 5.648991, 9.98449], [2.824537, 5.648991, 17.972082], [5.648963, 2.824491, 1.996898], [5.648963, 2.824491, 9.98449], [5.648963, 2.824491, 17.972082], [2.824463, 9e-06, 5.990694], [2.824463, 9e-06, 13.978286], [3.7e-05, 2.824509, 5.990694], [3.7e-05, 2.824509, 13.978286], [3.7e-05, 2.824509, 21.965878], [1.412153, 1.412364, 23.791946], [1.412153, 1.412364, 31.494678], [1.412153, 1.412364, 39.19741], [4.236653, 1.412136, 23.991176], [4.236653, 1.412136, 31.693908], [4.236653, 1.412136, 39.39664], [4.236653, 1.412136, 0.099615], [1.412347, 4.236864, 23.791946], [1.412347, 4.236864, 31.494678], [1.412347, 4.236864, 39.19741], [4.236847, 4.236636, 23.991176], [4.236847, 4.236636, 31.693908], [4.236847, 4.236636, 39.39664], [4.236847, 4.236636, 0.099615], [0.147382, 3.7e-05, 25.817244], [0.147382, 3.7e-05, 33.519976], [0.147382, 3.7e-05, 41.222708], [2.677118, 2.824537, 25.817244], [2.677118, 2.824537, 33.519976], [2.677118, 2.824537, 41.222708], [1.412153, 1.412364, 27.842542], [1.412153, 1.412364, 35.545274], [1.412153, 1.412364, 43.248006], [4.236653, 1.412136, 27.643312], [4.236653, 1.412136, 35.346044], [4.236653, 1.412136, 43.048776], [1.412347, 4.236864, 27.842542], [1.412347, 4.236864, 35.545274], [1.412347, 4.236864, 43.248006], [4.236847, 4.236636, 27.643312], [4.236847, 4.236636, 35.346044], [4.236847, 4.236636, 43.048776], [5.501618, 5.648963, 21.965878], [5.501618, 5.648963, 29.66861], [5.501618, 5.648963, 37.371342], [5.501618, 5.648963, 45.074074], [2.971882, 2.824463, 29.66861], [2.971882, 2.824463, 37.371342], [2.971882, 2.824463, 45.074074], [-0.0, -0.0, 23.891561], [-0.0, -0.0, 31.594293], [-0.0, -0.0, 39.297025], [2.8245, 2.8245, 23.891561], [2.8245, 2.8245, 31.594293], [2.8245, 2.8245, 39.297025], [2.8245, 2.8245, 0.0], [-0.0, -0.0, 27.742927], [-0.0, -0.0, 35.445659], [-0.0, -0.0, 43.148391], [2.8245, 2.8245, 27.742927], [2.8245, 2.8245, 35.445659], [2.8245, 2.8245, 43.148391], [2.820134, 5.648948, 25.817244], [2.820134, 5.648948, 33.519976], [2.820134, 5.648948, 41.222708], [0.004366, 2.824448, 25.817244], [0.004366, 2.824448, 33.519976], [0.004366, 2.824448, 41.222708], [2.828866, 5.2e-05, 21.965878], [2.828866, 5.2e-05, 29.66861], [2.828866, 5.2e-05, 37.371342], [2.828866, 5.2e-05, 45.074074], [5.644634, 2.824552, 29.66861], [5.644634, 2.824552, 37.371342], [5.644634, 2.824552, 45.074074]]}, "structure_after_relaxing_A": {"symbols": ["O", "O", "O", "O", "O", "O", "O", "O", "O", "O", "O", "O", "O", "O", "O", "O", "O", "O", "O", "O", "O", "O", "O", "O", "O", "O", "O", "O", "O", "O", "O", "O", "O", "Ti", "Ti", "Ti", "Ti", "Ti", "Ti", "Ti", "Ti", "Ti", "Ti", "Ti", "Ba", "Ba", "Ba", "Ba", "Ba", "Ba", "Ba", "Ba", "Ba", "Ba", "Ba", "O", "O", "O", "O", "O", "O", "O", "O", "O", "O", "O", "O", "O", "O", "O", "O", "O", "O", "O", "O", "O", "O", "O", "O", "O", "O", "O", "O", "O", "O", "O", "O", "O", "O", "O", "O", "O", "O", "O", "Ti", "Ti", "Ti", "Ti", "Ti", "Ti", "Ti", "Ti", "Ti", "Ti", "Ti", "Ti", "Ti", "Sr", "Sr", "Sr", "Sr", "Sr", "Sr", "Sr", "Sr", "Sr", "Sr", "Sr", "Sr", "Sr"], "cell": [[5.649, 0.0, 0.0], [0.0, 5.649, 0.0], [0.0, 0.0, 46.999757]], "positions": [[1.412513, 1.412247, 46.945249], [1.412402, 1.412211, 7.987475], [1.411817, 1.412645, 15.974814], [4.236902, 1.412289, 7.987708], [4.237801, 1.413186, 15.977388], [1.412209, 4.236675, 46.945249], [1.412098, 4.236711, 7.987475], [1.411513, 4.236277, 15.974814], [4.236598, 4.236789, 7.987708], [4.237497, 4.235892, 15.977388], [0.011597, 5.648957, 2.002683], [0.000198, 5.648957, 9.98449], [0.003946, 5.648957, 17.969943], [2.812852, 2.824457, 2.002683], [2.824302, 2.824457, 9.98449], [2.819744, 2.824457, 17.969547], [1.412424, 1.412227, 3.996626], [1.412402, 1.412211, 11.981504], [1.422726, 1.398237, 19.993728], [4.236926, 1.412274, 3.989378], [4.236902, 1.412289, 11.981272], [4.223403, 1.40233, 19.974807], [1.41212, 4.236695, 3.996626], [1.412098, 4.236711, 11.981504], [1.422422, 4.250685, 19.993728], [4.236622, 4.236804, 3.989378], [4.236598, 4.236789, 11.981272], [4.223099, 4.246748, 19.974807], [5.647573, 4.3e-05, 5.992542], [5.648802, 4.3e-05, 13.978286], [2.825914, 2.824543, 5.992542], [2.824698, 2.824543, 13.978286], [2.847783, 2.824543, 21.92562], [-0.004997, 0.0, -0.002805], [0.0, 0.0, 7.987592], [0.000821, 0.0, 15.974548], [2.8245, 2.8245, 7.987592], [2.82452, 2.8245, 15.974843], [0.001103, 0.0, 3.993319], [0.0, 0.0, 11.981388], [0.002983, 0.0, 19.969869], [2.823225, 2.8245, 3.993324], [2.8245, 2.8245, 11.981388], [2.832631, 2.8245, 19.970204], [2.823948, 5.648991, 1.995507], [2.824537, 5.648991, 9.98449], [2.824256, 5.648991, 17.973713], [5.649609, 2.824491, 1.995506], [5.648963, 2.824491, 9.98449], [5.649833, 2.824491, 17.970314], [2.82485, 9e-06, 5.991507], [2.824463, 9e-06, 13.978286], [-0.00036, 2.824509, 5.991505], [3.7e-05, 2.824509, 13.978286], [0.002086, 2.824509, 21.933405], [1.431203, 1.39629, 23.870063], [1.412153, 1.412364, 31.494678], [1.412287, 1.412356, 39.20904], [4.231926, 1.404581, 23.944847], [4.236653, 1.412136, 31.693908], [4.236804, 1.412149, 39.38567], [4.236754, 1.412103, -0.005716], [1.431397, 4.252938, 23.870063], [1.412347, 4.236864, 31.494678], [1.412481, 4.236872, 39.20904], [4.23212, 4.244191, 23.944847], [4.236847, 4.236636, 31.693908], [4.236998, 4.236623, 39.38567], [4.236948, 4.236669, -0.005716], [0.08463, 3.7e-05, 25.815324], [0.147382, 3.7e-05, 33.519976], [0.113142, 3.7e-05, 41.222936], [2.739983, 2.824537, 25.814983], [2.677118, 2.824537, 33.519976], [2.71186, 2.824537, 41.222941], [1.412391, 1.413142, 27.816208], [1.412153, 1.412364, 35.545274], [1.412328, 1.412364, 43.208857], [4.238696, 1.413308, 27.669182], [4.236653, 1.412136, 35.346044], [4.236823, 1.412127, 43.089061], [1.412585, 4.236086, 27.816208], [1.412347, 4.236864, 35.545274], [1.412522, 4.236864, 43.208857], [4.23889, 4.235464, 27.669182], [4.236847, 4.236636, 35.346044], [4.237017, 4.236645, 43.089061], [5.61692, 5.648963, 21.925837], [5.517477, 5.648963, 29.669138], [5.501618, 5.648963, 37.371342], [5.585494, 5.648963, 45.078183], [2.956244, 2.824463, 29.669197], [2.971882, 2.824463, 37.371342], [2.888438, 2.824463, 45.078171], [0.014912, 0.0, 23.891064], [0.0, 0.0, 31.594293], [-0.003605, 0.0, 39.295839], [2.828226, 2.8245, 23.89169], [2.8245, 2.8245, 31.594293], [2.828506, 2.8245, 39.295854], [2.829422, 2.8245, -0.002801], [-0.004697, 0.0, 27.742615], [0.0, 0.0, 35.445659], [0.005987, 0.0, 43.14792], [2.831454, 2.8245, 27.74269], [2.8245, 2.8245, 35.445659], [2.818949, 2.8245, 43.14792], [2.822657, 5.648948, 25.804004], [2.820134, 5.648948, 33.519976], [2.820495, 5.648948, 41.225175], [0.008266, 2.824448, 25.823229], [0.004366, 2.824448, 33.519976], [0.004487, 2.824448, 41.22514], [2.828305, 5.2e-05, 21.923198], [2.826897, 5.2e-05, 29.664528], [2.828866, 5.2e-05, 37.371342], [2.829305, 5.2e-05, 45.076643], [5.646918, 2.824552, 29.666598], [5.644634, 2.824552, 37.371342], [5.644625, 2.824552, 45.076668]]}}, "run_times": ["r²SCAN relaxation of a strained layer in the DFT code, 4 runs (20 atoms): 21 to 27 s each on 16 vCPUs (AMD EPYC).", "r²SCAN bands and permittivity of a strained layer in the DFT code, 2 runs (20 atoms): 63 to 106 s each on 16 vCPUs (AMD EPYC, Intel Xeon).", "r²SCAN, HSE06, dielectric-dependent hybrid and spin–orbit levels of a strained layer in the DFT code, 2 runs (20 atoms): 122 to 174 s each on 16 vCPUs (AMD EPYC).", "r²SCAN relaxation of the superlattice (120 atoms): 248 s on 16 vCPUs (AMD EPYC)."]}